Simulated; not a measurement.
{"formula": "C12H14Cr2N2O7", "space_group": "P2_1", "property": "electric field gradients and quadrupole couplings", "method": {"name": "r²SCAN+rVV10", "program": "dft", "known_error": "In our tests on 74 crystals, 83 quadrupole couplings of various elements lay typically 10% from the measured ones, and within 25% four times in five, though small ones can be far off."}, "notes": ["The gradients are for atoms at rest. Vzz is the tensor's principal value of largest size. A coupling is the size of eQVzz/h, for the isotope's tabulated quadrupole moment Q (Stone, IAEA, INDC(NDS)-0833, 2021). A site's number counts its element's sites in the structure's order.", "Our tests had no ²H, and no ¹⁴N in a molecule. Where water or a CH₃, NH₃ or NH₄ group turns, a measured coupling is an average, and can be far smaller.", "The remaining notes are on the crystal's structure and ground state.", "In a crystal of molecules, the gap in r²SCAN+rVV10 was typically 35 to 45% narrower than by G₀W₀ in our tests."], "caution": "Some of these results are doubtful; see the notes after them.", "structure": {"cell": {"a": 8.23, "b": 9.008, "c": 9.785, "beta": 91.65}, "sites": [["N", "2a", 0.1561, 0.0033, 0.3303], ["N", "2a", 0.2156, 0.3036, 0.7991], ["H", "2a", -0.0078, 0.7484, 0.3148], ["H", "2a", 0.0255, 0.8109, 0.1455], ["H", "2a", 0.0469, 0.5706, 0.7851], ["H", "2a", 0.0881, 0.5074, 0.617], ["H", "2a", 0.1311, 0.8675, 0.4998], ["H", "2a", 0.1908, 0.1401, 0.1647], ["H", "2a", 0.1933, 0.4132, 0.9839], ["H", "2a", 0.2491, 0.194, 0.6173], ["H", "2a", 0.3424, 0.7194, 0.0988], ["H", "2a", 0.395, 0.5514, 0.5699], ["H", "2a", 0.4222, 0.8921, 0.5725], ["H", "2a", 0.4584, 0.632, 0.3216], ["H", "2a", 0.4881, 0.1752, 0.2231], ["H", "2a", 0.4822, 0.3689, 0.0553], ["Cr", "2a", 0.1494, 0.8748, 0.8608], ["Cr", "2a", 0.1535, 0.457, 0.334], ["C", "2a", 0.0175, 0.4868, 0.7078], ["C", "2a", 0.0434, 0.3299, 0.7623], ["C", "2a", 0.2162, 0.9334, 0.4432], ["C", "2a", 0.2506, 0.0878, 0.2518], ["C", "2a", 0.2765, 0.3541, 0.9199], ["C", "2a", 0.3083, 0.2263, 0.7128], ["C", "2a", 0.3779, 0.9481, 0.4806], ["C", "2a", 0.4134, 0.1051, 0.2853], ["C", "2a", 0.4361, 0.3266, 0.9583], ["C", "2a", 0.4678, 0.1945, 0.7477], ["C", "2a", 0.4675, 0.7442, 0.1279], ["C", "2a", 0.4779, 0.0356, 0.4009], ["O", "2a", 0.0332, 0.7538, 0.9306], ["O", "2a", 0.0299, 0.9964, 0.7565], ["O", "2a", 0.1277, 0.3168, 0.4337], ["O", "2a", 0.1974, 0.6033, 0.4225], ["O", "2a", 0.2395, 0.9737, 0.976], ["O", "2a", 0.2791, 0.7923, 0.7675], ["O", "2a", 0.2951, 0.4236, 0.2293]], "relaxed_in": "r²SCAN+rVV10", "starting_structure": "a measured one from the Crystallography Open Database"}, "values": {"sites": {"N1": {"Vzz_1e21_V_per_m2": -2.21, "asymmetry": 0.24, "Vzz_axis": "at 88° to its shortest bond (to C)", "isotope": "14N", "quadrupole_coupling_size_MHz": 1.09, "highest_NQR_line_MHz": 0.887}, "N2": {"Vzz_1e21_V_per_m2": -2.01, "asymmetry": 0.16, "Vzz_axis": "at 87° to its shortest bond (to C)", "isotope": "14N", "quadrupole_coupling_size_MHz": 0.992, "highest_NQR_line_MHz": 0.785}, "H1": {"Vzz_1e21_V_per_m2": 2.63, "asymmetry": 0.1, "isotope": "2H", "quadrupole_coupling_size_MHz": 0.182, "highest_NQR_line_MHz": 0.141}, "H2": {"Vzz_1e21_V_per_m2": 2.53, "asymmetry": 0.07, "isotope": "2H", "quadrupole_coupling_size_MHz": 0.175, "highest_NQR_line_MHz": 0.134}, "H3": {"Vzz_1e21_V_per_m2": 2.52, "asymmetry": 0.1, "isotope": "2H", "quadrupole_coupling_size_MHz": 0.174, "highest_NQR_line_MHz": 0.135}, "H4": {"Vzz_1e21_V_per_m2": 2.57, "asymmetry": 0.1, "isotope": "2H", "quadrupole_coupling_size_MHz": 0.178, "highest_NQR_line_MHz": 0.138}, "H5": {"Vzz_1e21_V_per_m2": 2.67, "asymmetry": 0.09, "isotope": "2H", "quadrupole_coupling_size_MHz": 0.185, "highest_NQR_line_MHz": 0.143}, "H6": {"Vzz_1e21_V_per_m2": 2.7, "asymmetry": 0.1, "isotope": "2H", "quadrupole_coupling_size_MHz": 0.186, "highest_NQR_line_MHz": 0.145}, "H7": {"Vzz_1e21_V_per_m2": 2.78, "asymmetry": 0.09, "isotope": "2H", "quadrupole_coupling_size_MHz": 0.192, "highest_NQR_line_MHz": 0.149}, "H8": {"Vzz_1e21_V_per_m2": 2.73, "asymmetry": 0.11, "isotope": "2H", "quadrupole_coupling_size_MHz": 0.189, "highest_NQR_line_MHz": 0.147}, "H9": {"Vzz_1e21_V_per_m2": 2.82, "asymmetry": 0.03, "isotope": "2H", "quadrupole_coupling_size_MHz": 0.195, "highest_NQR_line_MHz": 0.148}, "H10": {"Vzz_1e21_V_per_m2": 2.68, "asymmetry": 0.03, "isotope": "2H", "quadrupole_coupling_size_MHz": 0.185, "highest_NQR_line_MHz": 0.14}, "H11": {"Vzz_1e21_V_per_m2": 2.77, "asymmetry": 0.04, "isotope": "2H", "quadrupole_coupling_size_MHz": 0.191, "highest_NQR_line_MHz": 0.146}, "H12": {"Vzz_1e21_V_per_m2": 2.82, "asymmetry": 0.07, "isotope": "2H", "quadrupole_coupling_size_MHz": 0.195, "highest_NQR_line_MHz": 0.149}, "H13": {"Vzz_1e21_V_per_m2": 2.79, "asymmetry": 0.05, "isotope": "2H", "quadrupole_coupling_size_MHz": 0.193, "highest_NQR_line_MHz": 0.147}, "H14": {"Vzz_1e21_V_per_m2": 2.79, "asymmetry": 0.05, "isotope": "2H", "quadrupole_coupling_size_MHz": 0.193, "highest_NQR_line_MHz": 0.147}, "Cr1": {"Vzz_1e21_V_per_m2": 3.7, "asymmetry": 0.33, "isotope": "53Cr", "quadrupole_coupling_size_MHz": 13.4, "highest_NQR_line_MHz": 6.82}, "Cr2": {"Vzz_1e21_V_per_m2": 3.46, "asymmetry": 0.32, "isotope": "53Cr", "quadrupole_coupling_size_MHz": 12.5, "highest_NQR_line_MHz": 6.38}, "C1": {"Vzz_1e21_V_per_m2": 4.02, "asymmetry": 0.51}, "C2": {"Vzz_1e21_V_per_m2": 4.07, "asymmetry": 0.48}, "C3": {"Vzz_1e21_V_per_m2": -3.62, "asymmetry": 0.59}, "C4": {"Vzz_1e21_V_per_m2": -3.92, "asymmetry": 0.71}, "C5": {"Vzz_1e21_V_per_m2": -3.52, "asymmetry": 0.6}, "C6": {"Vzz_1e21_V_per_m2": -3.57, "asymmetry": 0.58}, "C7": {"Vzz_1e21_V_per_m2": 3.13, "asymmetry": 0.19}, "C8": {"Vzz_1e21_V_per_m2": 3.38, "asymmetry": 0.27}, "C9": {"Vzz_1e21_V_per_m2": 3.52, "asymmetry": 0.28}, "C10": {"Vzz_1e21_V_per_m2": 3.34, "asymmetry": 0.23}, "C11": {"Vzz_1e21_V_per_m2": 4.38, "asymmetry": 0.01}, "C12": {"Vzz_1e21_V_per_m2": 4.43, "asymmetry": 0.1}, "O1": {"Vzz_1e21_V_per_m2": -4.81, "asymmetry": 0.67, "isotope": "17O", "quadrupole_coupling_size_MHz": 2.98, "highest_NQR_line_MHz": 0.832}, "O2": {"Vzz_1e21_V_per_m2": 5.76, "asymmetry": 0.6, "isotope": "17O", "quadrupole_coupling_size_MHz": 3.57, "highest_NQR_line_MHz": 1.01}, "O3": {"Vzz_1e21_V_per_m2": -4.42, "asymmetry": 0.62, "isotope": "17O", "quadrupole_coupling_size_MHz": 2.74, "highest_NQR_line_MHz": 0.771}, "O4": {"Vzz_1e21_V_per_m2": -4.29, "asymmetry": 0.86, "isotope": "17O", "quadrupole_coupling_size_MHz": 2.66, "highest_NQR_line_MHz": 0.719}, "O5": {"Vzz_1e21_V_per_m2": -4.37, "asymmetry": 0.84, "isotope": "17O", "quadrupole_coupling_size_MHz": 2.7, "highest_NQR_line_MHz": 0.734}, "O6": {"Vzz_1e21_V_per_m2": -4.47, "asymmetry": 0.67, "isotope": "17O", "quadrupole_coupling_size_MHz": 2.77, "highest_NQR_line_MHz": 0.772}, "O7": {"Vzz_1e21_V_per_m2": -4.18, "asymmetry": 0.66, "isotope": "17O", "quadrupole_coupling_size_MHz": 2.59, "highest_NQR_line_MHz": 0.723}}}, "ground_state": {"method": "r²SCAN+rVV10", "program": "dft", "energy_above_hull_meV_per_atom": 304, "magnetic_order": "none"}, "notes_on_the_results": {"notes": ["By Löwdin's projections, N1's p orbital along the axis of Vzz holds 1.36 electrons, and the two across it 1.21 each on average; N2's p orbital along the axis of Vzz holds 1.36 electrons, and the two across it 1.21 each on average. These counts move charge from anions to cations, so they compare only between sites with like neighbours, and to about 0.03 electron. In our tests an imbalance of under 0.2 electron followed the gradient poorly.", "Where the asymmetry is near 1, Vzz's sign and axis say little."]}, "run_times": {"this_property": ["r²SCAN+rVV10 single point with electric field gradients (74 atoms, 54 k-points): 74 s on 16 vCPUs (Intel Xeon).", "r²SCAN+rVV10 single point (74 atoms, 54 k-points): 1.8 min on 16 vCPUs (Intel Xeon).", "Together these used 49 vCPU-minutes."]}}